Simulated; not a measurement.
{"formula": "RbCeFeS3", "space_group": "Cmcm", "property": "magnetic ground state among collinear orders", "method": {"name": "r²SCAN+rVV10", "program": "dft", "known_error": "On compounds of Ce, Yb and the actinides in our tests, it told rightly whether a magnet has a net moment or is an antiferromagnet in 29 of 41, and gave moments to 30 of 43 that have no magnetic order. Its competing phases and elements may have used any of our builds. Put on one zero, their energies agreed within 0.13 meV per atom in nine of ten, but about one magnetic run in fifty ended in another state."}, "notes": ["The moments are spins alone, and a site's is that within a sphere whose radius is about 0.4 of its atom's shortest bond.", "A label such as S1 counts that element's sites, in the structure's order.", "r²SCAN leaves the 4f electron of trivalent Ce at the Fermi level, which can make an insulator a metal. A partly filled 4f shell has several states in r²SCAN, and a calculation can end in one that is up to 0.1 eV per atom above the lowest.", "r²SCAN+rVV10 can give a metal moments that are too large, or that the real one lacks, and can choose the wrong order.", "The moment on Ce is the spin alone, without the orbital moment, which opposes the spin and is usually larger.", "r²SCAN puts the magnetic metals Cr, Fe and Co too low in energy beside many of their compounds, so this crystal's energy above the hull may be too high."], "caution": "Some of these results are doubtful; see the notes after them.", "structure": {"cell": {"a": 4.077, "b": 14.506, "c": 10.672}, "sites": [["Rb", "4c", 0, 0.2588, 0.25], ["Ce", "4a", 0, 0, 0], ["Fe", "4c", 0, 0.5308, 0.25], ["S", "4c", 0, 0.942, 0.25], ["S", "8f", 0, 0.3782, 0.5726]], "relaxed_in": "r²SCAN+rVV10", "starting_structure": "a calculated one from the Alexandria database"}, "values": {"magnetic_order": "ferrimagnetic", "kind_of_order_is_decided_in_this_method": false, "net_moment_μB_per_formula_unit": 3.0, "magnetisation_T": 0.22, "site_moments_μB": {"Ce": -0.77, "Fe": 3.22, "S1": 0.1, "S2": 0.08}, "spin_polarisation_at_fermi_level_percent": -100, "whole_band_gap_of_the_insulating_spin_eV": 2.66, "list_of_orders": [{"order": "spins opposed in none of the Fe–Fe pairs at 4.08 Å, none at 5.41 Å, all of the Ce–Fe pairs at 3.39 Å and none at 7.31 Å", "energy_meV_per_magnetic_atom": -0.3}, {"order": "the ground state's order (spins opposed in none of the Fe–Fe pairs at 4.08 Å, none at 5.41 Å, all of the Ce–Fe pairs at 3.39 Å and all at 7.31 Å)", "energy_meV_per_magnetic_atom": 0}, {"order": "spins opposed in all of the Fe–Fe pairs at 4.08 Å, all at 5.41 Å, half of the Ce–Fe pairs at 3.39 Å and all at 7.31 Å", "energy_meV_per_magnetic_atom": 28}]}, "ground_state": {"method": "r²SCAN+rVV10", "program": "dft", "energy_above_hull_meV_per_atom": 44}, "notes_on_the_results": {"notes": ["By their coarse meshes of k-points, the list's energies can be several meV off.", "The polarisation is averaged over about 0.1 eV, and is negative since it favours the minority spin.", "The magnetic order is undecided, since the lowest states are too close to rank with confidence. One of them has opposed spins and no net moment, and the values are for another. Spins are opposed in all of the Ce–Fe pairs at 3.39 Å and in none of the Ce–Ce pairs at 4.08 Å.", "No state is clearly lower than this one, of those found from 11 collinear starts. The list's distances and energies, per Ce or Fe atom, are from rougher runs with fewer k-points, on the structure relaxed from parallel spins. With the two compared states relaxed and with the full k-points, the lowest of them lies 0.3 meV per Ce or Fe atom below this state, which is too little to count. Some spins of a parallel start turned over by themselves, so there is no relaxed parallel state to compare with. The list leaves out further states, from +29 up.", "It is a half-metal, with its gap in the majority spin.", "The ground state's bands, in r²SCAN+rVV10, touch or overlap only slightly, and that functional can close a real gap."]}}